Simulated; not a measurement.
{"formula": "Sc2TeSe", "space_group": "R3m", "property": "relaxed structure and formation energy", "method": {"name": "r²SCAN", "program": "dft", "known_error": "On compounds other than oxides and halides in our tests, it missed measured formation enthalpies by 0.06 eV per atom and volumes by 1.6% on average. Its competing phases and elements may have used any of our builds. Put on one zero, their energies agreed within 0.13 meV per atom in nine of ten, but about one magnetic run in fifty ended in another state."}, "notes": ["A learned potential took the relaxation's first steps, and DFT finished it. No distortion of lower symmetry was looked for, except any that an order of spins or orbitals brings, so the crystal may be unstable against one.", "The values with spin–orbit coupling rest on a further run, with no atom moved. All the others leave it out.", "The hull is built from a list of measured and predicted phases of these elements, in the same method. Most of those were relaxed by a learned potential and then loosely by DFT, which in a few left the potential's cell as it was.", "In our tests the cohesive energies of 22 transition metals missed by 0.4 eV per atom on average, and a compound carries its elements' errors in proportion.", "A label such as Sc1 counts that element's sites, in the structure's order."], "caution": "Some of these results are doubtful; see the notes after them.", "structure": {"cell": {"a": 3.899, "c": 20.664}, "sites": [["Sc", "3a", 0, 0, 0], ["Sc", "3a", 0, 0, 0.1879], ["Te", "3a", 0, 0, 0.4258], ["Se", "3a", 0, 0, 0.5966]], "relaxed_in": "r²SCAN", "before_relaxation": {"source": "a calculated one from the Alexandria database", "space_group": "R3m", "cell": {"a": 3.901, "c": 20.735}, "sites": [["Sc", "3a", 0, 0, 0], ["Sc", "3a", 0, 0, 0.1879], ["Te", "3a", 0, 0, 0.426], ["Se", "3a", 0, 0, 0.596]]}}, "values": {"formation_energy_eV_per_atom": -1.568, "energy_above_hull_meV_per_atom": 43, "cohesive_energy_eV_per_atom": 4.78, "band_gap_eV": 0.0, "states_at_fermi_level_per_eV_per_atom": 0.12, "unenhanced_sommerfeld_coefficient_mJ_per_K2_per_mol_of_atoms": 0.29, "density_g_per_cm3": 5.43, "volume_Å3_per_atom": 22.67, "magnetic_order": "none", "formation_energy_with_spin_orbit_eV_per_atom": -1.563, "band_gap_with_spin_orbit_eV": 0.0, "states_at_fermi_level_with_spin_orbit_per_eV_per_atom": 0.12, "dimensions_of_bonding": 3, "is_polar": true, "nearest_neighbours_Å": {"Sc–Se": 2.68, "Sc–Te": 2.95}, "neighbours": {"Sc1": "3 Se at 2.68 Å and 3 Te at 2.95 Å [ScSe₃Te₃ octahedron, angles 83 to 93°]", "Sc2": "3 Se at 2.74 Å and 3 Te at 2.99 Å [ScSe₃Te₃ trigonal prism]", "Te": "6 Sc (3 at 2.95 and 3 at 2.99 Å)", "Se": "6 Sc (3 at 2.68 and 3 at 2.74 Å)"}, "shortest_distances_of_other_pairs_Å": {"Sc–Sc": 3.75}, "lowest_mixture_of_other_formulas": [{"formula": "ScSe", "space_group": "P6_3/mmc", "share_of_atoms": 0.5, "formation_energy_eV_per_atom": -1.836, "structure_is_by_analogy": true}, {"formula": "ScTe", "space_group": "P6_3/mmc", "share_of_atoms": 0.5, "formation_energy_eV_per_atom": -1.342, "structure_is_from": "the Materials Project"}], "energy_above_that_mixture_meV_per_atom": 21}, "notes_on_the_results": {"notes": ["The states at the Fermi level are averaged over about 0.1 eV. Its bands overlap so little that this average may be what gives it most of them, so they and the Sommerfeld coefficient are only rough.", "Through its 3 Te and 3 Se, each Sc shares a face with 1 Sc, edges with 9 Sc, and corners with 9 Sc (Sc–Se/Te–Sc 135 to 178°).", "The formation energy is relative to hcp Sc (ferromagnetic in r²SCAN, unlike the real metal; the moments lower that metal by about 40 meV per Sc atom), trigonal Te and trigonal Se.", "The crystal lies 43 meV per atom above another structure of this formula, one built by analogy with a form of Sc₂CTe, in space group P6_3/mmc. That structure has a formation energy of −1.611 eV per atom and 22.6 Å³ per atom, and is listed with 8 atoms in its primitive cell. On its own mesh of k-points, that structure's gap is zero in r²SCAN.", "The ScSe in the mixture lies 33 meV per atom below a measured form, which is in space group Fm-3m (COD 1537916).", "The relaxed crystal is itself among the listed phases, one from Alexandria.", "No lower state came from starting with parallel spins.", "It has no gap, as the valence and conduction bands overlap, by at least 0.19 eV.", "With spin–orbit coupling it has no gap, as the valence and conduction bands overlap by at least 0.19 eV. Without it there is none, as they overlap by at least 0.19 eV. The two overlaps come from different k-points, so a change in them needn't all be the coupling's.", "Its bands, in r²SCAN, touch or overlap only slightly, and that functional can close a real gap."]}, "run_times": {"relaxation_and_ground_state": ["The learned potential PET-MAD, first guess at the structure, which DFT may not use (4 atoms): 12 s on 4 vCPUs (AMD EPYC).", "r²SCAN single point, 4 runs (4 atoms): from 6 s (432 k-points, light settings) to 12 s (432 k-points, spin-polarised, light settings) on 4 vCPUs (AMD EPYC), summing to 34 s.", "r²SCAN relaxation (4 atoms, 500 k-points, 5 steps): 13 s on 4 vCPUs (AMD EPYC).", "r²SCAN relaxation (4 atoms, 2,916 k-points, 4 steps): 12 s on 16 vCPUs (AMD EPYC).", "r²SCAN single point with band energies, 3 runs (4 atoms, 500 k-points): from 8 s (bands at 15 k-points) to 17 s (bands at 266 k-points) on 4 vCPUs (AMD EPYC), summing to 34 s.", "r²SCAN single point with band energies (4 atoms, 500 k-points, bands at 837 k-points): 12 s on 16 vCPUs (AMD EPYC).", "r²SCAN single point with density of states (4 atoms, 1,728 k-points): 21 s on 4 vCPUs (AMD EPYC).", "r²SCAN+SOC single point with density of states (4 atoms, 1,728 k-points): 12 s on 16 vCPUs (AMD EPYC).", "r²SCAN+SOC single point with band energies (4 atoms, 1,728 k-points, bands at 12 k-points): 16 s on 16 vCPUs (AMD EPYC).", "Together these used 21 vCPU-minutes."]}}